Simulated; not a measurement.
{"formula": "Cu3PSe2S2", "space_group": "Pmn2_1", "property": "point defect", "of": {"defect": "F on S's site"}, "method": {"name": "r²SCAN supercell at one k-point, searched from several starting structures in PBEsol, corrected for its size, and set against HSE06's band edges", "program": "VASP 6.6.1, with our DFT code for the band edges and the permittivity, and pydefect 0.10.1 for the correction"}, "notes": ["Charges from +1 to −1 were calculated, in a supercell of 64 atoms whose images lie 11.6 Å apart. There, at one mean-value k-point, away from Γ, VASP relaxed ten defect structures with PBEsol, and then, with r²SCAN, the best at each charge that the defect held. A relaxation stops, often at its first step in the second functional, once it is predicted to gain under 4 meV more in the first or 8 meV in the second, and that gain is counted. One that runs out of steps may have up to 50 meV left. The size correction (after Kumagai and Oba) uses a static permittivity of 11.4 to 11.8 by axis.", "F₂ is taken as no richer than at 1000 K and 1 bar, and all else is at 0 K.", "Only the nearest neighbours are listed, so longer bonds may be left out.", "The remaining notes are on the crystal's structure and ground state.", "r²SCAN puts Cu's and Ag's filled d levels too high, so such a compound's gap is typically 0.6 to 1.1 eV too narrow, and can close."], "caution": "Some of these results are doubtful; see the notes after them.", "values": {"host_band_gap_eV": 1.57, "stable_charges": null, "transition_levels": [{"charges": "0/-1", "above_valence_band_eV": null, "below_conduction_band_eV": null}], "formation_energy_with_fermi_level_at_valence_band_top_eV": {"0": null, "-1": 2.15}, "formation_energy_with_fermi_level_in_mid_gap_eV": null, "growth_for_these_energies": {"favours_the_defect": "most", "chemical_potentials_from_elements_at_0_K_eV": {"F": -3.32, "S": -0.59}, "in_equilibrium_with": ["the phases into which the crystal would decompose, in its place", "solid Cu₃PS₄ from the Materials Project", "solid Cu₃PSe₃S from our own calculations", "solid CuP₂ from the Materials Project", "solid Cu₃Se₂ from the Materials Project", "solid PF₅ from the Materials Project"]}}, "structure": {"cell": {"a": 7.371, "b": 6.509, "c": 6.238}, "sites": [["Cu", "2a", 0, 0.1721, 0], ["Cu", "4b", 0.2476, 0.3406, 0.4621], ["P", "2a", 0, 0.8188, 0.492], ["Se", "2a", 0, 0.1435, 0.6127], ["Se", "2a", 0, 0.8241, 0.1311], ["S", "4b", 0.2348, 0.6623, 0.6016]], "relaxed_in": "r²SCAN", "starting_structure": "a calculated one from the Materials Project"}, "ground_state": {"method": "r²SCAN", "program": "our DFT code", "energy_above_hull_meV_per_atom": 19, "magnetic_order": "none"}, "notes_on_the_results": {"notes": ["Aligned by the mean electrostatic potential, HSE06's valence-band top lies 0.56 eV below r²SCAN's, and its conduction-band bottom 0.20 eV above r²SCAN's, whose gap is 0.81 eV with the supercell's settings. Unless it is said below, a deep level stays put while those edges move, so its depth changes by that edge's shift.", "At a charge of −1, it has 3 Cu at 2.08 to 2.14 Å, where S had 1 P at 2.12 Å and 3 Cu at 2.25 to 2.32 Å (of which 1 P is now 2.89 Å away), and lies 0.9 Å off the site.", "These energies put the crystal 19 meV per atom above its competing phases of other formulas, which is within the functional's error, so it is taken as level with them, which narrows the chemical potentials' range or fixes them.", "By a count of its electrons it could be a donor, but no run at a positive charge gave a state that is counted. r²SCAN's valence band lies above HSE06's, and may cover a donor level. So any level near that band may be wrong, and a positive charge may be stable. The hole at a charge of 0 may then be deep, so that charge's energy and levels aren't settled. That charge may be the lowest in mid-gap, so the energy there isn't settled.", "These numbers aren't settled, and are only for information. The charges that came out stable are 0 and −1. With the Fermi level at the valence-band top, the formation energy came out at 2.09 eV at a charge of 0. Counted from the valence-band top, the runs put the level (0/−1) at 0.06 eV. In mid-gap the formation energy came out at 1.36 eV."], "on_the_method": {"known_error": "Twenty donors' levels were 0.15 eV from measured ones on average, but the seven deeper than 0.1 eV were 0.4 off and the worst 1.4; formation energies were 0.5 eV off for Schottky and Frenkel pairs, nearly all in halides, and a like calculation of neutral oxygen vacancies was 0.8 eV off."}}, "run_times": {"this_property": ["Our DFT code, r²SCAN single point (16 atoms, 36 k-points): 16 s on 4 vCPUs (Intel Xeon Platinum 8488C).", "Our DFT code, HSE06 single point with band energies (16 atoms, 54 k-points, bands at 3 k-points): 4.8 min on 16 vCPUs (Intel Xeon).", "Our DFT code, r²SCAN single point with band energies (16 atoms, 64 k-points, bands at 4 k-points): 5 s on 16 vCPUs (AMD EPYC).", "Our DFT code, r²SCAN DFPT Γ-point phonons, permittivity and Born charges with their ground state (16 atoms, 96 k-points, 504-point k-mesh for the density and further k-points of its own for the field's response): 4.5 min on 16 vCPUs (AMD EPYC).", "pydefect, finite-size charge corrections, 9 runs: 2 to 3 s each on 4 vCPUs, summing to 21 s.", "Its runs, timed or not, include those on the perfect crystal, and any on an element, but not those behind its hull of competing phases."]}}